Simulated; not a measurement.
{"formula": "ZrFeRuSn", "space_group": "F-43m", "property": "magnetic ground state among collinear orders", "method": {"name": "r²SCAN", "program": "dft", "known_error": "On metals of V to Ni other than oxides and halides in our tests, it told rightly whether a magnet has a net moment or is an antiferromagnet in 82 of 96, made strong magnets' net moments 14% too large on average, and gave moments to 13 of 22 that have no magnetic order. Its competing phases and elements may have used any of our builds. Put on one zero, their energies agreed within 0.13 meV per atom in nine of ten, but about one magnetic run in fifty ended in another state."}, "notes": ["The moments are spins alone, and a site's is that within a sphere whose radius is about 0.4 of its atom's shortest bond.", "The values with spin–orbit coupling rest on a further run, with no atom moved and the spins started along c. All the others leave it out.", "r²SCAN puts the magnetic metals Cr, Fe and Co too low in energy beside many of their compounds, so one that has been made can seem unstable, most of all where that element is among its competing phases.", "Plain r²SCAN's moments in the antiferromagnetic metals that we tested were about right where the measured ones are large, but 1 to 2 μB too high where those are about 2 μB or less. Plain r²SCAN also gives moments, small or large, to many metals that have no magnetic order."], "caution": "Some of these results are doubtful; see the notes after them.", "structure": {"cell": {"a": 6.426}, "sites": [["Zr", "4a", 0, 0, 0], ["Fe", "4c", 0.25, 0.25, 0.25], ["Ru", "4d", 0.75, 0.75, 0.75], ["Sn", "4b", 0.5, 0.5, 0.5]], "relaxed_in": "r²SCAN", "starting_structure": "a calculated one from the Open Quantum Materials Database"}, "values": {"magnetic_order": "antiferromagnetic", "kind_of_order_is_decided_in_this_method": true, "net_moment_μB_per_formula_unit": 0.0, "site_moments_μB": {"Fe": [2.58, -2.58], "Ru": [0.23, -0.23]}, "with_spin_orbit": {"sizes_of_spin_moments_μB": {"Fe": 2.57, "Ru": 0.23}}, "without_it_on_the_same_k_points": {"sizes_of_spin_moments_μB": {"Fe": 2.58, "Ru": 0.23}}}, "ground_state": {"method": "r²SCAN", "program": "dft", "energy_above_hull_meV_per_atom": 153}, "notes_on_the_results": {"notes": ["Spins are opposed in 2/3 of the Fe–Fe pairs at 4.54 Å and in none at 6.43 Å. The spins form alternating (100) layers, 3.2 Å apart.", "This is the lowest state found from five collinear starts. With the two compared states relaxed and with the full k-points, this state lies 42 meV per Fe below the state without moments.", "In its magnetic order, a distortion strains the crystal by up to 1.2% and shifts atoms by up to 0.01 Å, which is averaged out in the structure that is given.", "The search for the ground state has two passes, and its times and messages cover both. That descent is used where it ends clearly lower. The competing phases had no such descent, so a magnetic one may have a lower state too, which would raise the crystal against it. Other runs, those with parallel spins too, may have ended in higher fillings of the orbitals with no warning, so the differences between the magnetic orders can be off either way.", "The filling of the orbitals can lower the symmetry, and so split sites and k-points that would be equivalent. The space group, polarity and names of k-points here are those of the structure with any slight distortion averaged out. To within 0.01 Å, the relaxed atoms themselves have the space group Imm2."]}}